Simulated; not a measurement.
{"formula": "WMoSe4", "space_group": "P-3m1", "property": "refractive index and optical absorption", "method": {"name": "r²SCAN+rVV10 by independent particles, moved to HSE06's gap, without excitons, local fields, phonons or spin–orbit coupling", "program": "dft", "known_error": "In our tests on 54 crystals with direct gaps over 1.2 eV, it missed the refractive index measured below the gap by 3% on average, while Abbe numbers were about a quarter too high, and absorption near the edge was often only half the measured."}, "notes": ["Local fields would lower the index and the absorption most for light polarised perpendicular to its layers. In our tests on four layered semiconductors, that index less the one within the layers was 0.2 to 0.6 too high, so a large birefringence may be half the real one, and a small one many times too small or of the wrong sign. If p, d or f levels of W form a band edge, spin–orbit coupling mixes them, which can brighten a weak or forbidden transition, though not one that parity forbids, and can shrink the spread between polarisations.", "The onsets share the error of HSE06's gap. In our tests on 150 semiconductors to which it gave 1 to 4 eV, HSE06 missed the measured gap by 0.3 eV on average, and was up to about 1 eV too narrow in ionic ones."], "caution": "Some of these results are doubtful; see the notes after them.", "values": {"refractive_index_at_long_wavelengths": 3.53, "electronic_permittivity": 12.4, "refractive_index_at_589_nm": 4.31, "refractive_index_at_589_nm_by_polarisation": {"across c": 4.73, "along c": 3.34}, "birefringence_at_long_wavelengths": 0.711, "birefringence_at_589_nm": 1.39, "abbe_number": null, "onset_of_direct_absorption_at_1_per_μm_eV": 1.85, "onset_above_band_gap_eV": 0.47, "onset_of_direct_absorption_at_10_per_μm_eV": 2.02, "direct_absorption_at_589_nm_per_μm": 13, "efficiency_of_an_ideal_solar_cell_0.5_μm_thick_by_direct_absorption_percent": 19.4}, "structure": {"cell": {"a": 3.303, "c": 26.241}, "sites": [["W", "2d", "1/3", "2/3", 0.1252], ["Mo", "2d", "1/3", "2/3", 0.6247], ["Se", "2d", "1/3", "2/3", 0.3121], ["Se", "2d", "1/3", "2/3", 0.4384], ["Se", "2d", "1/3", "2/3", 0.8113], ["Se", "2d", "1/3", "2/3", 0.9382]], "relaxed_in": "r²SCAN+rVV10", "starting_structure": "a calculated one from the Alexandria database"}, "ground_state": {"method": "r²SCAN+rVV10", "program": "dft", "energy_above_hull_meV_per_atom": 1, "magnetic_order": "none"}, "notes_on_the_results": {"notes": ["Every transition is moved up by 0.31 eV, which makes the least direct gap 1.65 eV, as in HSE06. The band gap in HSE06 is 1.38 eV, and without phonons nothing is absorbed between the two.", "The transition across r²SCAN+rVV10's least direct gap, at K, is weak: its Kane energy 2|p|²/m is 0.12 eV, as a mean over polarisations (0.18 across c and 0.00 along c). That is summed over the 2 transitions within about 0.03 eV of the lowest. The first transition at that point whose mean Kane energy is 1 eV or more lies 0.22 eV higher.", "Some polarisation reaches 1 per μm at 1.84 eV, and at 2.51 eV all of them do, a spread of 0.67 eV. By axis, it is first reached at 1.84 eV across c and 2.51 eV along c.", "Up to 9 eV, the mean ε₂, smoothed, has peaks of 17 at 3.3 eV and 15 at 5.0 eV.", "Light of 589 nm lies above the direct gap, so the index there is the real part of a complex one, which we haven't tested and which can change fast with the wavelength. The mean index rises by 0.3663 from 656 to 486 nm, for an Abbe number of 9.0, which doesn't count, since the crystal absorbs at or near those wavelengths.", "Sunlight (AM1.5G) offers 33.7 mA/cm² above the band gap of 1.38 eV, of which a film 500 nm thick on a mirror, with no reflection at its front, absorbs 19.7 by direct transitions. With only the radiative loss of a perfect absorber with that gap, a film's efficiency would be 19.4%.", "Spin–orbit coupling, which is left out, narrows the least direct gap by 0.27 eV, and may move the onsets by as much.", "The remaining notes are on the crystal's structure and ground state.", "At its size, the gap in r²SCAN+rVV10 is typically 20 to 40% too narrow, by our tests, and can be under half the real one."]}, "run_times": {"this_property": ["HSE06 single point with band energies (12 atoms, 64 k-points, bands at 4 k-points): 37 s on 16 vCPUs (AMD EPYC).", "r²SCAN+rVV10 single point with independent-particle optics, 2 runs (12 atoms, 144 k-points): 31 s (1 k-point for the optics, 38 empty bands) and 5.3 min (68 empty bands) on 4 vCPUs (AMD EPYC).", "Together these used 33 vCPU-minutes."]}}